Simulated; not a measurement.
{"formula": "P3N5", "space_group": "Imm2", "property": "band gap", "method": {"name": "HSE06, without phonons or spin–orbit coupling, but for the values that name the coupling", "program": "dft"}, "notes": ["HSE06's band edges were sought on its k-mesh, at points where the ground state's bands lie at or near their edges, and where its own levels pointed to a narrower gap. So a place that symmetry doesn't fix is usually taken from those bands, and is only rough.", "Coordinates of k are in the reciprocal axes of the conventional cell.", "The remaining notes are on the crystal's structure and ground state.", "The measured crystal that matches it was made under high pressure, and may be only metastable at normal pressure.", "A real form can lie above another if it is made at high pressure or temperature. DFT can also misrank two forms, as r²SCAN puts rutile above anatase, and hcp Co above bcc."], "structure": {"cell": {"a": 2.616, "b": 12.933, "c": 4.433}, "sites": [["P", "2a", 0, 0, 0], ["P", "4d", 0, 0.3176, 0.1532], ["N", "2b", 0, 0.5, 0.6971], ["N", "4d", 0, 0.1039, 0.7769], ["N", "4d", 0, 0.2249, 0.427]], "relaxed_in": "r²SCAN", "starting_structure": "a measured one from the Crystallography Open Database"}, "values": {"band_gap_eV": 4.13, "gap_type": "indirect", "valence_top_at": "near k = (0.16, 1, 0)", "conduction_bottom_at": "near k = (0.45, 1, 0.38)", "least_direct_gap_eV": 4.82, "least_direct_gap_at": "zone-boundary point k = (0, 1, 0)", "band_gap_with_spin_orbit_eV": 4.13}, "measured": ["Measured on P3N5 (amorphous): optical gap 5.1 eV (film, approximate value)."], "ground_state": {"method": "r²SCAN", "program": "dft", "energy_above_hull_meV_per_atom": 88, "band_gap_eV": 3.22, "magnetic_order": "none"}, "notes_on_the_results": {"notes": ["Spin–orbit coupling doesn't change the gap in r²SCAN on this structure, and so is taken not to change HSE06's.", "The remaining notes are on the crystal's structure and ground state.", "The crystal lies 88 meV per atom above another structure of this formula, one from the Materials Project in space group C2/c."], "on_the_method": {"known_error": "In our tests on crystals other than halides to which it gave 4 to 6 eV, HSE06 missed 14 measured band gaps by 0.4 eV on average, nearly always too narrow, and 28 edges of absorption by as much, either way."}}, "run_times": {"this_property": ["HSE06 single point with band energies (8 atoms, 100 k-points, bands at 6 k-points): 12 s on 16 vCPUs (AMD EPYC).", "r²SCAN+SOC single point with band energies (8 atoms, 135 k-points, with a search for the band edges over many further k-points): 8 s on 16 vCPUs (AMD EPYC).", "Together these used 5.3 vCPU-minutes.", "Of these, the runs added for a study of the band edges with spin–orbit coupling (methods run: r²SCAN+SOC) used 2.1 vCPU-minutes.", "A calculation may also rest on runs that weren't added for it."]}}